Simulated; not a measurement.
{"formula": "C17H16O3", "space_group": "P2_1", "property": "relaxed structure and formation energy", "method": {"name": "r²SCAN+rVV10", "program": "dft", "known_error": "On molecular and organic crystals with hydrogen in our tests, none with a Hubbard U, it put 14 formation energies 0.1 eV per atom below their measured enthalpies, and made volumes 5% too small, on average. Its competing phases and elements may have used any of our builds. Put on one zero, their energies agreed within 0.13 meV per atom in nine of ten, but about one magnetic run in fifty ended in another state."}, "notes": ["The hull is built from a list of measured and predicted phases of these elements, in the same method. Most of those were relaxed by a learned potential and then loosely by DFT, which in a few left the potential's cell as it was.", "The formation energy leaves out zero-point energy, which matters with so much hydrogen.", "The cohesive energy is relative to free atoms, and not to free molecules.", "An organic compound can lie far above the hull and still keep, since its bonds change only over high barriers.", "The groups are judged by their atoms' distances, and leave out bonds to metals.", "A label such as C1 counts that element's sites, in the structure's order.", "The formation energy is relative to graphite, H₂ molecules and O₂ molecules.", "Our list of phases has no other structure of this formula, so none was compared.", "In a crystal of molecules, the gap in r²SCAN+rVV10 was typically 35 to 45% narrower than by G₀W₀ in our tests."], "values": {"formation_energy_eV_per_atom": -0.146, "energy_above_hull_meV_per_atom": 211, "cohesive_energy_eV_per_atom": 5.06, "band_gap_eV": 2.36, "gap_is_direct": false, "least_direct_gap_eV": 2.41, "density_g_per_cm3": 1.37, "volume_Å3_per_atom": 9.01, "magnetic_order": "none", "covalent_groups_of_non_metals_per_formula_unit": {"C17H16O3": 1}, "dimensions_of_bonding": 0, "is_polar": true, "nearest_neighbours_Å": {"C–H": 1.08, "C–O": 1.24, "C–C": 1.35}, "neighbours": {"C1, C2, C3, C4, C7, C10, C12, C13, C14 and C15": "1 H at 1.08 to 1.09 Å and 2 C at 1.35 to 1.47 Å (C–C–C 119 to 127°)", "C5 and C17": "3 H at 1.09 Å and 1 O at 1.43 Å", "C6, C8 and C16": "1 O at 1.24 to 1.36 Å and 2 C at 1.39 to 1.48 Å", "C9 and C11": "3 C at 1.40 to 1.48 Å", "H1, H2, H3, H4, H5, H6, H7, H8, H9, H10, H11, H12, H13, H14, H15 and H16": "1 C at 1.08 to 1.09 Å", "O1 and O2": "2 C at 1.35 to 1.43 Å (117 to 118° apart)", "O3": "1 C at 1.24 Å"}, "lowest_mixture_of_other_formulas": [{"formula": "C", "share_of_atoms": 0.403}, {"formula": "CH4", "space_group": "I-43m", "share_of_atoms": 0.347, "formation_energy_eV_per_atom": -0.258, "structure_is_from": "the Materials Project"}, {"formula": "H2O", "space_group": "R-3", "share_of_atoms": 0.25, "formation_energy_eV_per_atom": -1.067, "structure_is_from": "the Materials Project"}], "energy_above_that_mixture_meV_per_atom": 211}, "structure": {"cell": {"a": 7.557, "b": 5.487, "c": 15.645, "beta": 91.38}, "sites": [["C", "2a", 0.1166, 0, 0.0945], ["C", "2a", 0.1416, 0.4121, 0.5491], ["C", "2a", 0.1554, 0.9582, 0.0095], ["C", "2a", 0.17, 0.8374, 0.1579], ["C", "2a", 0.1809, 0.0064, 0.7327], ["C", "2a", 0.1913, 0.2101, 0.5986], ["C", "2a", 0.1922, 0.4278, 0.4652], ["C", "2a", 0.251, 0.7506, 0.987], ["C", "2a", 0.2649, 0.628, 0.1361], ["C", "2a", 0.2867, 0.4488, 0.2829], ["C", "2a", 0.2934, 0.2431, 0.428], ["C", "2a", 0.2938, 0.025, 0.5632], ["C", "2a", 0.3057, 0.5861, 0.0501], ["C", "2a", 0.3235, 0.4498, 0.1992], ["C", "2a", 0.3435, 0.0437, 0.4789], ["C", "2a", 0.3516, 0.2498, 0.3385], ["C", "2a", 0.3621, 0.5011, 0.8763], ["H", "2a", 0.0432, 0.1618, 0.1114], ["H", "2a", 0.062, 0.554, 0.5773], ["H", "2a", 0.1102, 0.0828, 0.9598], ["H", "2a", 0.1174, 0.0388, 0.7933], ["H", "2a", 0.1398, 0.8747, 0.2239], ["H", "2a", 0.134, 0.8336, 0.7056], ["H", "2a", 0.1528, 0.588, 0.4293], ["H", "2a", 0.2063, 0.5914, 0.3097], ["H", "2a", 0.2807, 0.3454, 0.8941], ["H", "2a", 0.3244, -0.0003, 0.7425], ["H", "2a", 0.3327, 0.8667, 0.6004], ["H", "2a", 0.3791, 0.4235, 0.0342], ["H", "2a", 0.3729, 0.5117, 0.8072], ["H", "2a", 0.4025, 0.2999, 0.1758], ["H", "2a", 0.4233, 0.902, 0.4507], ["H", "2a", 0.4942, 0.4809, 0.9054], ["O", "2a", 0.1309, 0.207, 0.6791], ["O", "2a", 0.2823, 0.724, 0.9025], ["O", "2a", 0.4515, 0.0911, 0.3113]], "relaxed_in": "r²SCAN+rVV10", "before_relaxation": {"source": "a measured one from the Crystallography Open Database", "space_group": "P2_1", "cell": {"a": 7.763, "b": 5.554, "c": 15.745, "beta": 90.83}, "sites": [["C", "2a", 0.1162, 0, 0.0948], ["C", "2a", 0.1391, 0.4114, 0.5485], ["C", "2a", 0.1557, 0.959, 0.0101], ["C", "2a", 0.1685, 0.8399, 0.1575], ["C", "2a", 0.1833, 0.0127, 0.7311], ["C", "2a", 0.1903, 0.2138, 0.597], ["C", "2a", 0.1899, 0.4305, 0.465], ["C", "2a", 0.2511, 0.7567, 0.9886], ["C", "2a", 0.2634, 0.6381, 0.1362], ["C", "2a", 0.287, 0.4595, 0.2823], ["C", "2a", 0.2926, 0.2532, 0.4277], ["C", "2a", 0.2938, 0.0362, 0.5617], ["C", "2a", 0.3057, 0.5962, 0.0509], ["C", "2a", 0.3219, 0.4606, 0.1998], ["C", "2a", 0.3444, 0.0577, 0.4774], ["C", "2a", 0.3505, 0.2643, 0.3381], ["C", "2a", 0.3614, 0.5084, 0.8773], ["H", "2a", 0.0539, 0.1365, 0.1095], ["H", "2a", 0.0708, 0.5305, 0.5723], ["H", "2a", 0.1186, 0.0659, 0.9682], ["H", "2a", 0.1306, 0.0279, 0.7856], ["H", "2a", 0.1399, 0.8679, 0.2138], ["H", "2a", 0.149, 0.8631, 0.7054], ["H", "2a", 0.1553, 0.5633, 0.433], ["H", "2a", 0.2218, 0.5834, 0.3051], ["H", "2a", 0.2899, 0.3764, 0.8943], ["H", "2a", 0.3064, 0.016, 0.738], ["H", "2a", 0.3289, 0.9045, 0.5941], ["H", "2a", 0.3699, 0.4614, 0.0363], ["H", "2a", 0.3723, 0.5075, 0.8166], ["H", "2a", 0.3905, 0.3357, 0.1802], ["H", "2a", 0.414, 0.9394, 0.454], ["H", "2a", 0.4733, 0.4925, 0.9034], ["O", "2a", 0.1297, 0.208, 0.6779], ["O", "2a", 0.2844, 0.7318, 0.9035], ["O", "2a", 0.4501, 0.112, 0.3109]]}}, "measured": ["Measured at an unlisted temperature: a = 7.763 Å, b = 5.554 Å, c = 15.745 Å and β = 90.83° (Acta Crystallographica E, 2007; COD 2213023). The relaxed volume is 4.5% smaller. In the measured cell, the relaxed fractional coordinates put every atom but H within 0.08 Å of its measured place, and every H within 0.21 Å. A measured place of H is often rough, above all where it was found with X-rays, which hardly see H and put it too near the atom that it is bonded to."], "notes_on_the_results": {"notes": ["DFT reaches this structure both by itself and after a learned potential has taken the relaxation's first steps. No distortion of lower symmetry was looked for, except any that an order of spins or orbitals brings, so the crystal may be unstable against one.", "The strongest bonds, judged by their lengths, form separate C₁₇H₁₆O₃ groups, and the shortest contact between those is H–H at 2.20 Å. Between atoms other than H it is C–O at 3.15 Å.", "No moments survive from a start with parallel spins.", "The band gap is indirect, from a point near k = (0.5, 0.3, −0.5) to the zone-boundary point k = (0, 0, 0.5). The least direct gap lies at the zone-boundary point k = (0, 0, 0.5). Here k is in the reciprocal axes of the conventional cell."]}, "run_times": {"relaxation_and_ground_state": ["The learned potential PET-MAD, first guess at the structure, which DFT may not use (72 atoms): 52 s on 4 vCPUs (AMD EPYC).", "r²SCAN+rVV10 single point, 2 runs (72 atoms, spin-polarised): 32 s (12 k-points) and 36 s (18 k-points) on 16 vCPUs (Intel Xeon).", "r²SCAN+rVV10 relaxation, 4 runs (72 atoms): from 9 s (18 k-points, 2 steps) to 26 s (72 k-points, 2 steps) on 16 vCPUs (AMD EPYC), summing to 74 s.", "r²SCAN+rVV10 single point with band energies, 3 runs (72 atoms, 18 k-points): from 10 s (bands at 9 k-points) to 35 s (bands at 45 k-points) on 16 vCPUs, summing to 68 s.", "Together these used 59 vCPU-minutes."]}}